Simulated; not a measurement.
{"formula": "KLaFe(CN)6", "space_group": "P-31c", "property": "refractive index and optical absorption", "method": {"name": "r²SCAN by independent particles, moved to HSE06's gap, without excitons, local fields, phonons or spin–orbit coupling", "program": "dft"}, "notes": ["r²SCAN misplaces the f levels of La, so the transitions from or to them are unreliable.", "The onsets share the error of HSE06's gap. In our tests on eight compounds of Cr, Fe, Co or Ni without moments, HSE06's gap was always wider than the measured one, by 0.5 to 2.3 eV, about as much as it lay above plain r²SCAN's.", "The remaining notes are on the crystal's structure and ground state.", "The gap in r²SCAN is typically 20 to 30% too narrow, by our tests."], "caution": "Some of these results are doubtful; see the notes after them.", "structure": {"cell": {"a": 7.164, "c": 12.322}, "sites": [["K", "2c", "1/3", "2/3", 0.25], ["La", "2d", "2/3", "1/3", 0.25], ["Fe", "2b", 0, 0, 0], ["C", "12i", 0.0225, 0.2246, 0.5871], ["N", "12i", 0.038, 0.3666, 0.6411]], "relaxed_in": "r²SCAN", "starting_structure": "a measured one from the Crystallography Open Database"}, "values": {"refractive_index_at_long_wavelengths": 1.73, "electronic_permittivity": 3.01, "refractive_index_at_589_nm": 1.77, "refractive_index_at_589_nm_by_polarisation": {"across c": 1.77, "along c": 1.76}, "birefringence_at_long_wavelengths": 0.013, "birefringence_at_589_nm": 0.013, "abbe_number": 31, "onset_of_direct_absorption_at_1_per_μm_eV": 5.21, "onset_above_band_gap_eV": 0.05, "onset_of_direct_absorption_at_10_per_μm_eV": 5.32, "direct_absorption_at_589_nm_per_μm": 0, "efficiency_of_an_ideal_solar_cell_0.5_μm_thick_by_direct_absorption_percent": 0.0}, "ground_state": {"method": "r²SCAN", "program": "dft", "energy_above_hull_meV_per_atom": 131, "magnetic_order": "none"}, "notes_on_the_results": {"notes": ["The shift to HSE06's gap, of 1.37 eV, is probably set by d or f levels. It would then be false for the other transitions, and this spectrum far from the real one.", "Every transition is moved up by 1.37 eV, which makes the least direct gap 5.20 eV, as in HSE06. The band gap in HSE06 is 5.15 eV, and without phonons nothing is absorbed between the two.", "The transition across r²SCAN's least direct gap, at M, is weak: its Kane energy 2|p|²/m is 0.15 eV, as a mean over polarisations (0.09 across c and 0.28 along c). That is summed over the 6 transitions within about 0.03 eV of the lowest. The first transition at that point whose mean Kane energy is 1 eV or more lies 0.58 eV higher.", "The polarisations' onsets lie close together: their spread, from where one reaches 1 per μm to where all do, is 0.01 eV.", "Up to 12 eV, the mean ε₂, smoothed, has 6 peaks, of which the lowest in energy and the most prominent are 3.2 at 5.7 eV, 3.6 at 7.6 eV, 5.4 at 8.7 eV and 4.2 at 10.0 eV.", "Spin–orbit coupling, which is left out, narrows the band gap by 0.05 eV, and may move the onsets by as much.", "If this gap lies between the filled and the empty d levels of Fe, HSE06 may overstate it, since in pyrite it sets such levels over 1 eV farther apart than GW does (Zhang and Jiang, 2021, Front. Chem. 9, 747972). The onsets would then be too high, and the index too low."], "on_the_method": {"known_error": "In our test on pyrite, in which so large a shift was set by d levels, this method put the edge of absorption over 1 eV too high."}}, "run_times": {"this_property": ["HSE06 single point with band energies (30 atoms, 12 k-points, bands at 2 k-points): 29 s on 16 vCPUs (AMD EPYC).", "r²SCAN single point with independent-particle optics, 2 runs (30 atoms, 48 k-points): 35 s (1 k-point for the optics, 92 empty bands) and 12 min (142 empty bands) on 4 vCPUs (AMD EPYC).", "Together these used 58 vCPU-minutes."]}}